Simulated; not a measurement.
{"formula": "Y6InSe5", "space_group": "C2/m", "property": "optical response and colour of a metal", "method": {"name": "r²SCAN+rVV10", "program": "dft", "known_error": "In our tests on 21 metals, its reflectance near 633 nm missed the measured one by 4 percentage points in the median, but by 19 to 28 in copper, TiN and AuAl₂, and in an earlier test by 38 in VN."}, "notes": ["The spectrum is that of independent particles, without local fields or spin–orbit coupling. The free electrons' damping isn't calculated, but taken as 0.1 eV. The transitions between bands are smeared by 0.1 eV, and their lifetimes, which would smooth peaks and dips, are left out.", "A reflectance is a flat surface's at normal incidence, and the colour is that of its mirror reflection in daylight. They and ε are means over polarisations. The film is free-standing and has that mean ε, and the sunlight is AM1.5G. The sphere is far smaller than the wavelength, and a value for a range is a mean over photon energy.", "The lowest plasmon is taken as the first energy at which ε₁ rises through zero with an ε₂ under 2, or under 5 if that zero is sharp. The strongest peak of energy loss can lie far higher. Over 8 eV ε₁ often grazes zero, so the plasmon can be many eV wide, and another zero could have counted. Its energy hasn't been tested against measurement."], "structure": {"cell": {"a": 7.149, "b": 12.354, "c": 7.124, "beta": 109.4}, "sites": [["Y", "4i", 0.2525, 0, 0.7496], ["Y", "8j", 0.2489, 0.3318, 0.749], ["In", "2a", 0, 0, 0], ["Se", "2d", 0, 0.5, 0.5], ["Se", "4g", 0, 0.3335, 0], ["Se", "4h", 0, 0.1667, 0.5]], "relaxed_in": "r²SCAN+rVV10", "starting_structure": "a calculated one from the Alexandria database"}, "values": {"unscreened_plasma_energy_of_free_electrons_eV": 4.0, "least_unscreened_plasma_energy_over_polarisations_eV": 3.82, "polarisation_of_plasmon_and_onset": "none, as they are those of the mean ε", "lowest_plasmon_eV": 12.07, "interband_onset_eV": null, "reflectance_percent": {"450 nm": 36, "550 nm": 39, "633 nm": 41, "650 nm": 41}, "permittivity_at_633_nm": {"ε1": 0.5, "ε2": 9.7}, "interband_ε2": {"0.5 eV": 26, "0.75 eV": 12, "1 eV": 7.4, "1.25 eV": 8.9, "1.5 eV": 11, "2 eV": 9.4, "3 eV": 5.7, "5 eV": 5.7}, "colour_CIELAB": {"L*": 69, "a*": 0, "b*": 4, "C*": 4}, "sunlight_absorbed_by_an_opaque_piece_percent": 53, "daylight_through_a_10_nm_film_percent": 44, "width_of_hyperbolic_range_eV": 0.0, "absorption_of_a_small_sphere_in_water_um2_per_um3": {"400 to 700 nm": 27, "700 to 1350 nm": 12}, "mean_interband_ε2_from_800_to_2500_nm": 11}, "ground_state": {"method": "r²SCAN+rVV10", "program": "dft", "energy_above_hull_meV_per_atom": 4, "magnetic_order": "none"}, "notes_on_the_results": {"notes": ["The free electrons' plasma energy is 4.00 eV (4.1 at 9° from c, 4.0 nearly perpendicular to the bc plane and 3.8 along b). The mean ε₁ first rises through zero at 1.36 eV, but with an ε₂ of 11 that is too damped to count as a plasmon. The lowest zero that is sharp, or has little loss, is the plasmon at 12.07 eV.", "Up to 8 eV, the mean ε₂ of the transitions between bands has local peaks of 11 at 1.6 eV and 7.4 at 6.1 eV. It is already over 1 at 0.3 eV, the lowest energy that is looked at, so no onset is given. A clear window, in which it stays under 1 just above the plasmon, is looked for only where the plasmon lies under 5 eV.", "At 633 nm, by axis, ε is −0.13 + 10i at 9° from a, 0.32 + 9.8i along b and 1.3 + 9.1i nearly perpendicular to the ab plane. Depending on the polarisation, the reflectance runs from 38 to 42%, a contrast of 4 points.", "Between 0.5 and 5 eV, a small sphere of it in water absorbs with its most prominent peak at 3.16 eV, where its cross-section for each volume is 41 μm² per μm³ and ε is 0.31 + 5.3i for the polarisation that absorbs most. The sphere's plasmon needs ε₁ near −3.5 and a small ε₂.", "From 2.60 eV to 3.00 eV, ε₁ is negative for one polarisation and positive for another, and that is the widest of several such stretches. But to count as hyperbolic it has to be larger in size than ε₂ in both, and no such range is 0.05 eV wide. Within that stretch it comes nearest at 2.84 eV, where ε is −0.49 + 6.5i at 10° from c and 0.55 + 6.6i along b."]}, "run_times": {"this_property": ["r²SCAN+rVV10 single point with independent-particle optics (12 atoms, 6×6×6 k-mesh, 194 bands, k·p interpolation between the k-points): 76 s on 16 vCPUs (AMD EPYC)."]}}